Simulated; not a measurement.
{"formula": "MgPtZn2", "space_group": "Pmmn", "property": "plasma frequency and Fermi velocity", "method": {"name": "r²SCAN", "program": "The DFT code and BoltzTraP2 26.3.1", "known_error": "In our tests on 28 metals, its plasma frequencies missed the measured ones by 13% in the median and were mostly too high, most of all in the magnets Fe and FeSn, at 1.7 and 2.6 times the measured."}, "notes": ["BoltzTraP2 interpolated the bands from 720 irreducible k-points. The sums over the Fermi surface are at 300 K, without spin–orbit coupling. The plasma frequency is Drude's, unscreened. All electrons are taken to have one mean free path λ, which isn't calculated. Correlations that make electrons heavier are left out."], "caution": "The crystal's structure or ground state is in some doubt; see the notes after the results.", "structure": {"origin_choice": 2, "cell": {"a": 4.474, "b": 5.53, "c": 4.805}, "sites": [["Mg", "2a", 0.25, 0.25, 0.1413], ["Pt", "2b", 0.25, 0.75, 0.1853], ["Zn", "4e", 0.25, 0.5059, 0.6648]], "relaxed_in": "r²SCAN", "starting_structure": "a calculated one from the Open Quantum Materials Database"}, "values": {"plasma_frequency_eV": 6.63, "rms_fermi_velocity_1e5_m_per_s": 9.26, "resistivity_times_mean_free_path_1e-16_ohm_m2": 10.9, "lowest_plasma_frequency_eV": 5.78, "highest_plasma_frequency_eV": 7.8, "resistivity_times_mean_free_path_along_best_axis_1e-16_ohm_m2": 8.22, "resistivity_times_mean_free_path_along_worst_axis_1e-16_ohm_m2": 14.2}, "ground_state": {"method": "r²SCAN", "program": "dft", "energy_above_hull_meV_per_atom": 22, "magnetic_order": "none"}, "notes_on_the_results": {"notes": ["The plasma frequency is 7.80 eV along a, 6.15 along c and 5.78 along b, with a root mean square of 6.63. On their own k-mesh, these sums have 0.29 states per eV and atom at the Fermi level.", "The resistivity times λ is 8.22 × 10⁻¹⁶ Ω m² along a, 12.1 along c and 14.2 along b, with a harmonic mean of 10.9.", "The remaining notes are on the crystal's structure and ground state.", "Another structure of this formula, one from OQMD in space group I4/mmm, lies 18 meV per atom below the crystal."]}, "run_times": {"this_property": ["r²SCAN single point with band energies (8 atoms, 360 k-points, bands at 112 k-points): 11 s on 4 vCPUs (Intel Xeon).", "r²SCAN single point with band energies, 4 runs (8 atoms, 360 k-points): from 7 s (bands at 300 k-points) to 10 s (bands at 320 k-points) on 16 vCPUs (AMD EPYC), summing to 36 s.", "BoltzTraP2, band interpolation and Boltzmann transport, 3 runs (8 atoms): from 10 s (4 bands, 112 irreducible k-points) to 13 s (5 bands, 720 irreducible k-points) on 4 vCPUs (Intel Xeon), summing to 35 s.", "Together these used 13 vCPU-minutes."]}}